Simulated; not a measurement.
{"formula": "KF·2H2O", "space_group": "Pmc2_1", "property": "Raman spectrum", "method": {"name": "harmonic modes at Γ, from force constants by displacements in r²SCAN+rVV10, and Born charges and Raman tensors by perturbation theory in r²SCAN, with Placzek's formula for a powder's areas at 532 nm and 300 K, off resonance", "program": "The DFT code, with our own scripts for the modes, their symmetries and their areas", "known_error": "In our tests on 40 insulators, half of 110 measured Raman lines were met within 1.4%, and nine in ten within 7%; the line of largest area was the one that is measured strongest in 8 of 10 crystals (whose spectra we took from memory), and no efficiency was set against a measured one."}, "notes": ["Strongest means of largest area. Widths aren't calculated, and a narrow line may stand taller.", "Only a few kinds of bond are examined in naming a mode's motion, so it may also stretch others.", "The remaining notes are on the crystal's structure and ground state.", "The gap in r²SCAN+rVV10 is typically 20 to 30% too narrow, by our tests."], "caution": "Some of these results are doubtful; see the notes after them.", "structure": {"cell": {"a": 4.054, "b": 5.099, "c": 8.654}, "sites": [["K", "2a", 0, 0.1093, 0], ["O", "2a", 0, 0.3009, 0.2903], ["O", "2b", 0.5, 0.2068, 0.6048], ["H", "2b", 0.5, 0.2739, 0.7106], ["H", "2b", 0.5, 0.3621, 0.5386], ["H", "4c", 0.1906, 0.4054, 0.3228], ["F", "2b", 0.5, 0.4028, 0.893]], "relaxed_in": "r²SCAN+rVV10", "starting_structure": "a calculated one from the Materials Project"}, "values": {"lines_allowed_by_symmetry": 45, "strongest_line_cm-1": 3530, "strongest_line_percent_of_area": 45, "strongest_line_efficiency_1e-9_per_cm_per_sr": 41, "total_efficiency_1e-9_per_cm_per_sr": 91, "lines": [{"frequency_cm-1": 42, "symmetry": "A2", "area_percent_of_strongest": null, "kinetic_energy_and_motion": "K 47%, O 30%, F 20%"}, {"frequency_cm-1": 73, "symmetry": "A1", "area_percent_of_strongest": 1, "kinetic_energy_and_motion": "K 51%, O 27%, F 19%"}, {"frequency_cm-1": 106, "symmetry": "A1", "area_percent_of_strongest": 2, "kinetic_energy_and_motion": "O 39%, F 30%, K 28%"}, {"frequency_cm-1": 115, "symmetry": "A2", "area_percent_of_strongest": 4, "kinetic_energy_and_motion": "O 61%, F 21%; shifts H₂O groups"}, {"frequency_cm-1": 121, "symmetry": "B2", "area_percent_of_strongest": 1, "kinetic_energy_and_motion": "K 71%, O 23%"}, {"frequency_cm-1": 122, "symmetry": "B1", "area_percent_of_strongest": "<1", "kinetic_energy_and_motion": "O 58%, F 22%, K 15%; shifts H₂O groups"}, {"frequency_cm-1": 154, "symmetry": "B2", "area_percent_of_strongest": "<1", "kinetic_energy_and_motion": "O 42%, F 39%, K 16%"}, {"frequency_cm-1": 159, "symmetry": "A1", "area_percent_of_strongest": "<1", "kinetic_energy_and_motion": "O 38%, K 29%, F 29%"}, {"frequency_cm-1": 164, "symmetry": "B1", "area_percent_of_strongest": "<1", "kinetic_energy_and_motion": "O 58%, K 40%; shifts H₂O groups"}, {"frequency_cm-1": 165, "symmetry": "A2", "area_percent_of_strongest": "<1", "kinetic_energy_and_motion": "O 59%, K 38%; shifts H₂O groups"}, {"frequency_cm-1": 172, "symmetry": "B2", "area_percent_of_strongest": "<1", "kinetic_energy_and_motion": "K 45%, O 30%, F 22%"}, {"frequency_cm-1": 190, "symmetry": "A1", "area_percent_of_strongest": "<1", "kinetic_energy_and_motion": "O 54%, K 31%; shifts H₂O groups"}, {"frequency_cm-1": 191, "symmetry": "B2", "area_percent_of_strongest": "<1", "kinetic_energy_and_motion": "O 62%, F 24%; shifts H₂O groups"}, {"frequency_cm-1": 198, "symmetry": "B2", "area_percent_of_strongest": 2, "kinetic_energy_and_motion": "O 81%; shifts H₂O groups"}, {"frequency_cm-1": 217, "symmetry": "A1", "area_percent_of_strongest": 1, "kinetic_energy_and_motion": "O 65%; shifts H₂O groups"}, {"frequency_cm-1": 242, "symmetry": "A2", "area_percent_of_strongest": 1, "kinetic_energy_and_motion": "F 55%, O 37%"}, {"frequency_cm-1": 244, "symmetry": "B1", "area_percent_of_strongest": "<1", "kinetic_energy_and_motion": "F 55%, O 37%"}, {"frequency_cm-1": 262, "symmetry": "A1", "area_percent_of_strongest": 1, "kinetic_energy_and_motion": "O 52%, F 38%; shifts H₂O groups"}, {"frequency_cm-1": 288, "symmetry": "B2", "area_percent_of_strongest": "<1", "kinetic_energy_and_motion": "O 44%, F 44%"}, {"frequency_cm-1": 292, "symmetry": "A1", "area_percent_of_strongest": 3, "kinetic_energy_and_motion": "O 57%, F 34%; shifts H₂O groups"}, {"frequency_cm-1": 305, "symmetry": "B2", "area_percent_of_strongest": 1, "kinetic_energy_and_motion": "O 49%, F 40%"}, {"frequency_cm-1": 582, "symmetry": "A2", "area_percent_of_strongest": "<1", "kinetic_energy_and_motion": "H 98%; turns H₂O groups"}, {"frequency_cm-1": 607, "symmetry": "B1", "area_percent_of_strongest": "<1", "kinetic_energy_and_motion": "H 100%; turns H₂O groups"}, {"frequency_cm-1": 614, "symmetry": "B1", "area_percent_of_strongest": "<1", "kinetic_energy_and_motion": "H 98%; turns H₂O groups"}, {"frequency_cm-1": 616, "symmetry": "A2", "area_percent_of_strongest": "<1", "kinetic_energy_and_motion": "H 98%; turns H₂O groups"}, {"frequency_cm-1": 628, "symmetry": "A1", "area_percent_of_strongest": "<1", "kinetic_energy_and_motion": "H 96%; turns H₂O groups"}, {"frequency_cm-1": 641, "symmetry": "B2", "area_percent_of_strongest": "<1", "kinetic_energy_and_motion": "H 95%; turns H₂O groups"}, {"frequency_cm-1": 696, "symmetry": "B1", "area_percent_of_strongest": "<1", "kinetic_energy_and_motion": "H 95%; turns H₂O groups"}, {"frequency_cm-1": 709, "symmetry": "A2", "area_percent_of_strongest": "<1", "kinetic_energy_and_motion": "H 98%; turns H₂O groups"}, {"frequency_cm-1": 760, "symmetry": "A1", "area_percent_of_strongest": "<1", "kinetic_energy_and_motion": "H 95%; turns H₂O groups"}, {"frequency_cm-1": 802, "symmetry": "B1", "area_percent_of_strongest": "<1", "kinetic_energy_and_motion": "H 100%; turns H₂O groups"}, {"frequency_cm-1": 811, "symmetry": "A2", "area_percent_of_strongest": "<1", "kinetic_energy_and_motion": "H 99%; turns H₂O groups"}, {"frequency_cm-1": 835, "symmetry": "B2", "area_percent_of_strongest": "<1", "kinetic_energy_and_motion": "H 94%; turns H₂O groups"}, {"frequency_cm-1": 1665, "symmetry": "B2", "area_percent_of_strongest": "<1", "kinetic_energy_and_motion": "H 94%; bends H₂O groups"}, {"frequency_cm-1": 1681, "symmetry": "A1", "area_percent_of_strongest": "<1", "kinetic_energy_and_motion": "H 94%; bends H₂O groups"}, {"frequency_cm-1": 1720, "symmetry": "A1", "area_percent_of_strongest": 1, "kinetic_energy_and_motion": "H 94%; bends H₂O groups"}, {"frequency_cm-1": 1735, "symmetry": "B2", "area_percent_of_strongest": "<1", "kinetic_energy_and_motion": "H 94%; bends H₂O groups"}, {"frequency_cm-1": 3422, "symmetry": "A2", "area_percent_of_strongest": 29, "kinetic_energy_and_motion": "H 92%; stretches O–H antisymmetrically"}, {"frequency_cm-1": 3422, "symmetry": "B1", "area_percent_of_strongest": 8, "kinetic_energy_and_motion": "H 92%; stretches O–H antisymmetrically"}, {"frequency_cm-1": 3423, "symmetry": "A1", "area_percent_of_strongest": 28, "kinetic_energy_and_motion": "H 96%; stretches O–H symmetrically"}, {"frequency_cm-1": 3433, "symmetry": "B2", "area_percent_of_strongest": 12, "kinetic_energy_and_motion": "H 95%; stretches O–H"}, {"frequency_cm-1": 3468, "symmetry": "B2", "area_percent_of_strongest": 3, "kinetic_energy_and_motion": "H 96%; stretches O–H symmetrically"}, {"frequency_cm-1": 3471, "symmetry": "A1", "area_percent_of_strongest": 2, "kinetic_energy_and_motion": "H 92%; stretches O–H antisymmetrically"}, {"frequency_cm-1": 3530, "symmetry": "A1", "area_percent_of_strongest": 100, "kinetic_energy_and_motion": "H 96%; stretches O–H symmetrically"}, {"frequency_cm-1": 3591, "symmetry": "B2", "area_percent_of_strongest": 16, "kinetic_energy_and_motion": "H 93%; stretches O–H antisymmetrically"}], "optical_modes_by_where_symmetry_allows_them": {"Raman": "9A2", "Raman and infrared": "14A1 + 8B1 + 14B2"}, "mean_electronic_permittivity": 1.91}, "ground_state": {"method": "r²SCAN+rVV10", "program": "dft", "energy_above_hull_meV_per_atom": 0, "magnetic_order": "none"}, "notes_on_the_results": {"notes": ["Its lines under 50 cm⁻¹ aren't counted among the strongest, in the shares or in the efficiencies. They lie close to the laser's own line, and their areas go nearly as the inverse square of an unsure frequency. As calculated, and in percent of the strongest line above 50 cm⁻¹, the area is under 1 at 42 cm⁻¹.", "In the vibration at 3530 cm⁻¹, with the largest move of an atom taken as 0.1 Å, the first-order changes of length include +0.07 to +0.10 Å for O–H (0.98 Å long).", "For the three strongest lines above 50 cm⁻¹, the sites with at least 15% of the kinetic energy are: H2 (40%), H3 (32%) and H1 (25%) in the A1 line at 3530 cm⁻¹; H3 (92%) in the A2 line at 3422 cm⁻¹; H3 (61%) and H1 (26%) in the A1 line at 3423 cm⁻¹. An element's sites are numbered in the structure's order.", "Polar modes are given at their transverse frequencies, with only the Raman area that is scattered within about 15 cm⁻¹ of those. Their longitudinal and oblique waves scatter at other frequencies, up to 3601 cm⁻¹, and are left out of the lines, the total and the shares.", "In its harmonic spectrum, by frozen waves, a mode at Γ or on the zone's boundary is too soft, beside the calculation's noise, to be sure of its frequency or that it's real."]}, "run_times": {"this_property": ["r²SCAN+rVV10 finite-difference Γ-point phonons with their ground state (16 atoms, 48 k-points): 47 s on 16 vCPUs (AMD EPYC).", "r²SCAN DFPT permittivity and Born charges with their ground state (16 atoms, 48 k-points, further k-points of its own for the field's response): 10 s on 16 vCPUs (AMD EPYC).", "r²SCAN DFPT Raman tensors and χ⁽²⁾ with their ground state (16 atoms, 24 k-points, 72-point k-mesh for the density and further k-points of its own for the field's response): 20 s on 16 vCPUs (AMD EPYC).", "Together these used 21 vCPU-minutes."]}}